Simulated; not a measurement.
{"molecule": "InH3(PMe3)", "what": "The cross section and rate for the ionisation of trihydrido(trimethylphosphine)indium by electrons, with its polarisability, in the gas", "formula": "C3H12InP", "ligands": {"PMe3": "trimethylphosphine"}, "about": "Each species is calculated as one molecule in vacuum, in its lowest form found. Molecules are chosen to fill series, and some have never been made.", "series": ["The ions of MH3(PMe3), in the gas", "The ions of In(PMe3)X3, in the gas", "The ions of InH3L (L neutral), in the gas"], "method": {"structure": "The lowest form found of the neutral, a singlet, from starts that the learned potential OrbMol-v2 proposed. It was relaxed in ωB97X-D3(BJ), in PySCF.", "cross_section": "The binary-encounter-Bethe (BEB) model of Kim and Rudd (Phys. Rev. A 50, 3954), a formula with no fitted constant, on the binding and kinetic energies of Hartree–Fock orbitals from PySCF 2.15.1. Those are in def2-TZVP. The level with the largest share (94%) of the orbital that ωB97X-D3(BJ)'s ion lacks is moved to ωB97M-V's vertical ionisation energy, as is any that lies above that, and the others keep Hartree–Fock's energies, which are often too deep. The rates depend strongly on those levels, so they're rougher than the peak. It's the total over all the ions that a collision gives, but leaves out excitation followed by autoionisation. Orbitals of like energies are listed together. Atoms beyond Ne have that basis uncontracted, and SBKJC core potentials, after Huo and Kim (Chem. Phys. Lett. 319, 576). Ionisation from those cores is left out.", "on_G₀W₀'s_levels": "The same sum, on ωB97X-D3(BJ)'s orbitals in that basis, with their binding energies from PySCF's G₀W₀ (density-fitted, by analytic continuation), and with no level moved. Each estimates a band of the photoelectron spectrum, without spin–orbit coupling, though beyond about 20 eV a real band often breaks up into satellites. Levels that DFT puts deeper than 40 eV only keep DFT's energies, and are marked so. A level's make-up is Löwdin's, in the free atoms' orbitals.", "dipole_and_polarisability": "ωB97M-V without its VV10 term, in PySCF, with all electrons in x2c-TZVPPall and diffuse functions. The polarisability is the electronic part alone, from the dipole in small static fields."}, "checks_against_measurements": ["On 13 measured peak cross sections of main-group molecules (etchants, CO2 and halides of Si, Ga, Ge and Sn), BEB on Hartree–Fock's levels is off by a mean of 1.54 Å² (20.6%), and it misses the limits that were set beforehand (20% in values, 50% in their differences, and 85% of those with the right sign). Its mean signed error is -9.8%, and its largest is 3.71 Å². Its differences between related molecules are 38% off, and 10 of the 11 that are clearly not zero have the right sign. On those 13, BEB on G₀W₀'s levels is off by 22.7%, and misses the limits too. On 7 more (alcohols, oxides of nitrogen and C2H2), which are too few to judge, the two are off by 12.5% and 20.6%, or 16.1% and 19.5% with a rough value for SiMe4.", "The rates, and the cross sections away from the peak, aren't checked.", "On 240 measured photoelectron bands up to 20 eV, of 50 small closed-shell molecules with no metal (matched in order), G₀W₀ is off by a mean of 0.24 eV (1.6%) and at most 1.0 eV, which passes the limit of 3% that was set beforehand. On 58 measured first bands of closed shells, many with heavy atoms, G₀W₀ is off by a mean of 0.15 eV (1.3%) and at most 0.5 eV, which passes the limit of 3% that was set beforehand. Radicals' aren't checked.", "On 16 measured polarisabilities (of hydrides, halides, three metallocenes and OsO4), ωB97M-V is off by a mean of 0.31 Å³ (3.6%), which passes the limit of 6% that was set beforehand, as do its trends. It had no case like this one, so this counts as unchecked."], "vertical_ionisation_energy_eV": {"ωB97M-V": 9.31, "PBE0-D3(BJ)": 9.01, "r²SCAN-D4": 8.8, "B2GP-PLYP-D3(BJ)": 9.14, "CCSD(T)": 9.27}, "Hartree–Fock_orbitals_[binding_eV,kinetic_eV,electrons]": [[9.9, 17.7, 4, "moved to the ionisation energy"], [10.1, 23.2, 2], [13.6, 29.1, 4], [14.5, 16.5, 2], [15.4, 27.6, 2], [15.9, 26.4, 4], [16.7, 24.2, 4], [17.3, 21.9, 2], [20.6, 22.6, 2], [26.3, 90.0, 4], [26.4, 78.2, 4], [26.5, 108.2, 4], [26.7, 119.0, 2], [29.0, 25.2, 2], [95.9, 89.6, 6], [143.2, 59.7, 2], [306.2, 435.9, 6]], "BEB_cross_section_Å²": {"10 eV": 0.296, "12 eV": 1.48, "15 eV": 3.24, "20 eV": 6.97, "30 eV": 12.3, "50 eV": 16.6, "70 eV": 17.3, "100 eV": 16.6, "200 eV": 13.1, "500 eV": 7.71, "1000 eV": 4.69}, "its_peak": {"eV": 70, "Å²": 17.3}, "BEB_rate_coefficient_for_Maxwellian_electrons_m³_per_s": {"kT = 2 eV": {"value": 6.7e-16, "with_the_methods'_highest_and_lowest_ionisation_energies": [6.7e-16, 8.7e-16]}, "kT = 3 eV": {"value": 4.6e-15, "with_the_methods'_highest_and_lowest_ionisation_energies": [4.6e-15, 5.6e-15]}, "kT = 5 eV": {"value": 2.7e-14, "with_the_methods'_highest_and_lowest_ionisation_energies": [2.7e-14, 3e-14]}, "kT = 10 eV": {"value": 1.3e-13, "with_the_methods'_highest_and_lowest_ionisation_energies": [1.3e-13, 1.4e-13]}}, "on_G₀W₀'s_levels": {"G₀W₀_levels_[binding_eV,kinetic_eV,electrons,make-up]": [[9.4, 18.5, 4, "65% H 1s, 30% In 5p"], [9.6, 24.2, 2, "44% P 3p, 22% H 1s"], [12.8, 29.7, 4, "61% C 2p"], [13.6, 17.8, 2, "43% In 5s, 40% H 1s"], [14.5, 28.3, 2, "59% C 2p, 39% H 1s"], [15.0, 26.9, 4, "60% C 2p, 36% H 1s"], [15.7, 24.4, 4, "59% C 2p, 29% H 1s"], [16.1, 21.8, 2, "52% C 2p, 28% H 1s"], [18.6, 24.0, 2, "37% C 2p, 26% P 3s"], [22.9, 119.0, 10, "98% In 4d"], [23.3, 35.0, 4, "52% C 2s, 35% H 1s"], [25.1, 24.5, 2, "40% C 2s, 24% P 3s"], [83.8, 89.9, 6, "100% In 4p", "DFT's"], [126.9, 60.5, 2, "99% In 4s", "DFT's"], [280.3, 435.5, 6, "99% C 1s", "DFT's"]], "BEB_cross_section_Å²": {"10 eV": 0.291, "12 eV": 1.47, "15 eV": 3.49, "20 eV": 7.79, "30 eV": 13.8, "50 eV": 18.3, "70 eV": 19.0, "100 eV": 18.2, "200 eV": 14.3, "500 eV": 8.38, "1000 eV": 5.09}, "its_peak": {"eV": 68, "Å²": 19.0}, "BEB_rate_coefficient_for_Maxwellian_electrons_m³_per_s": {"kT = 2 eV": 6.9e-16, "kT = 3 eV": 5e-15, "kT = 5 eV": 2.9e-14, "kT = 10 eV": 1.4e-13}, "agreement": "Its first level, at 9.44 eV, is 1% above ωB97M-V's vertical ionisation energy without its spin–orbit shift. Its peak is 10% above that on Hartree–Fock's levels, and its rate at kT = 3 eV is 7% above theirs."}, "in_ωB97M-V": {"dipole_moment_D": 5.97, "mean_polarisability_Å³": 16.5}, "atoms_in_ωB97X-D3(BJ)_Å": "In 0.000 0.000 0.000; H -0.027 -1.733 -0.145; H -1.521 0.840 -0.077; H 1.412 0.835 -0.578; C -0.836 -0.579 3.609; P 0.440 0.190 2.569; C 1.989 -0.580 3.124; C 0.546 1.896 3.185; H -0.911 -1.646 3.356; H -1.807 -0.108 3.394; H -0.607 -0.471 4.680; H 1.974 -1.648 2.860; H 2.833 -0.111 2.597; H 2.130 -0.473 4.210; H 1.360 2.418 2.659; H 0.733 1.926 4.269; H -0.395 2.419 2.960", "run_times": ["ωB97X-D3(BJ) relaxations of a neutral species, with its vibrations, and its single points in four functionals and with spin–orbit coupling, and its ions at that structure, its Hartree–Fock orbitals and its dipole in small fields, in PySCF (17 atoms): 506 s on 8 vCPUs (Intel Xeon).", "ωB97X-D3(BJ) single points of a neutral and its cation, with the neutral's Hartree–Fock orbitals and G0W0 levels, in PySCF (17 atoms): 142 s on 4 vCPUs (Intel Xeon)."]}